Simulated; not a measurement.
{"formula": "Tl3AsSe3", "space_group": "R3m", "property": "relaxed structure and ground state", "method": {"name": "rVV10", "program": "VASP 6.6.1", "in_general": "The crystal is relaxed with density functional theory in VASP, a plane-wave PAW code, using rVV10, a nonlocal van der Waals functional, with spin. DFT starts from a learned potential's guess (PET-MAD or PET-OMat) where that lies near the starting structure, and from the starting structure too where the guess goes far. A few collinear magnetic orders are tried wherever a moment survives, and the relaxation keeps the starting symmetry unless such an order lowers it. All this is at 0 K, for perfectly ordered crystals, without zero-point energy, spin–orbit coupling or a Hubbard U. VASP gives the energies, forces and stresses, and our own optimiser moves the atoms and the cell, with the stress corrected for the finite cutoff.", "caveats": ["Spin–orbit coupling, which is left out, may narrow or close this gap. In our tests on 202 insulators with thallium, pooled over methods from PBE and r²SCAN to hybrids and G₀W₀, it took 0.15 eV off the gap in the median, and up to 1.0."]}, "values": {"volume_Å3_per_atom": 30.27, "density_g_per_cm3": 7.25, "formation_energy_eV_per_atom": -0.301, "band_gap_eV": 0.51, "least_direct_gap_eV": 0.51, "magnetic_order": "none"}, "structure": {"cell": {"a": 10.09, "c": 7.21}, "sites": [["Tl", "9b", 0.1282, 0.8718, 0], ["As", "3a", 0, 0, 0.5952], ["Se", "9b", 0.1264, 0.8736, 0.4451]], "relaxed_in": "rVV10", "starting_structure": "a calculated one from the Materials Project", "before_relaxation": {"space_group": "R3m", "cell": {"a": 10.11, "c": 7.133}, "sites": [["Tl", "9b", 0.1321, 0.8679, 0], ["As", "3a", 0, 0, 0.5914], ["Se", "9b", 0.1235, 0.8765, 0.4455]]}}, "notes_on_the_results": {"notes": ["Relaxed Tl₃AsSe₃: space group R3m, 7 atoms in the primitive cell, 30.27 Å³ per atom, 7.25 g/cm³", "Neighbours: Tl has 5 Se (1 at 3.21, 2 at 3.23 and 2 at 3.54 Å) [1 more Se at 4.00 Å]. As has 3 Se at 2.46 Å [AsSe₃ trigonal pyramid]. Se has 1 As at 2.46 Å and 5 Tl (1 at 3.21, 2 at 3.23 and 2 at 3.54 Å). The shortest Tl–As distance is 3.68 Å and Tl–Tl 3.88 Å.", "Formation energy: −0.301 eV per atom, from hcp Tl (space group P6_3/mmc), grey As (space group R-3m) and trigonal Se (space group P3_121).", "Magnetism: no moments survive from a start with parallel spins.", "Band gap (rVV10): 0.51 eV, direct, at the zone-boundary point k = (0, 1, 0.5). Spin–orbit coupling, which is left out, may narrow or close this gap. In our tests on 202 insulators with thallium, pooled over methods from PBE and r²SCAN to hybrids and G₀W₀, it took 0.15 eV off the gap in the median, and up to 1.0. Here k is in the reciprocal axes of the conventional cell."]}, "run_times": {"this_calculation": ["VASP, rVV10 single point (7 atoms, 3×3×3 k-mesh, spin-polarised, light settings): 49 s on 16 vCPUs (AMD EPYC).", "The learned potential PET-OMat, finite-difference Hessian to precondition DFT's relaxation, 2 runs (7 atoms): 10 to 12 s each on 4 vCPUs (AMD EPYC).", "VASP, rVV10 relaxation, 2 runs (7 atoms): 95 s (3×3×3 k-mesh, 5 steps) and 1.8 min (5×5×5 k-mesh, 4 steps) on 16 vCPUs (AMD EPYC).", "VASP, rVV10 single point with band energies, 2 runs (7 atoms, 5×5×5 k-mesh): 70 s (bands at 19 k-points) and 2.5 min (bands at 140 k-points) on 16 vCPUs (AMD EPYC).", "Together these used 2.1 vCPU-hours."]}}